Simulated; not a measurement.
{"material": "A free film of polar orthorhombic (Pmn2₁) HfO2 with (011) faces, 5 layers of cations thick, at its crystal's own lattice, with 4 × (H2O taken up) on each face of the cell", "series": ["A free film of HfO2 with faces that come from the fluorite cube's {111}, 5 layers of cations thick, at its crystal's own lattice, with 4 × (H2O taken up) on each face of the cell. What changes is the phase and its face.", "A free film of polar orthorhombic (Pmn2₁) HfO2 with (011) faces, 5 layers of cations thick, at its crystal's own lattice, with both faces ended alike. What changes is the ending.", "A free film of polar orthorhombic (Pmn2₁) HfO2 with (011) faces, 5 layers of cations thick, at its crystal's own lattice, with n × (H2O taken up) on each face of the cell. What changes is the number n."], "method": "Plane-wave PAW DFT in VASP 6.6.1, with static nuclei and a 600 eV cutoff, on a neutral periodic film of Hf20O48H16 with 14 Å of vacuum and a dipole correction. It was cut from the crystal's r²SCAN+rVV10 structure (indexed on a cell of 3.406, 5.131 and 3.787 Å at 90.0°, 90.0° and 90.0°), with a face of 6.811 × 7.230 Å at 61.9°. Energies are on a 1×2 k-mesh that is shifted off Γ. Levels are on a 2×2 one with Γ, which can miss a band's edge, and so are HSE06's energies, as differences from r²SCAN+rVV10's. One-shot HSE06 is HSE06's energy and levels on r²SCAN+rVV10's orbitals, without self-consistency. There is no vibrational energy, substrate or electrode. The learned potential PET-MAD, with an electrostatic term of ours, relaxed 1767 arrangements of a face on 1 cut of the crystal, with the inside held, and then 56 whole films. With its steps, r²SCAN+rVV10 relaxed 9 structures, and this is the lowest. The others ended +0.14, +0.66, +0.72, +0.83, +0.84, +3.77, +3.77 and +3.77 eV from it. One that only DFT keeps may have little or no barrier against leaving its phase. No larger cell was searched, and no other phase unless the film fell into it. Every atom was free, with no symmetry. The other functionals' values are single points on that structure and on its crystal's. By our own marks, a film keeps its phase if at most a twentieth of its middle layers' bonds break, as few are new, and as vectors they lie within 0.35 Å of the crystal's on average. A bond that moves by over 1.2 Å counts as broken.", "known_errors": ["r²SCAN+rVV10's adsorption energies of water, with no vibrations, against 10 heats measured on oxides' powders: 39% off on average (our mark is 25%), and 10 are too large in size; the changes between them are 59% off (mark 50%), and 26 of 33 go the right way. This missed our marks.", "r²SCAN+rVV10's adsorption energies of water and ammonia, with no vibrations, against 6 from thermal desorption off single faces of TiO2 and MgO: 24% off on average (our mark is 25%), and 5 are too large in size; the changes between them are 40% off (mark 50%), and 6 of 6 go the right way. This met our marks.", "r²SCAN+rVV10's surface energies with water, against 7 measured on powders: 62% off on average (our mark is 25%), and 0 are too large in size; the changes between them are 92% off (mark 50%), and 13 of 17 go the right way. This missed our marks.", "The crystals' ionisation energies in HSE06, one-shot or self-consistent, against 9 from photoemission on oxides and GaN: 7% off on average (our mark is 10%), and 3 are too large in size; the changes between them are 71% off (mark 50%), and 24 of 27 go the right way. This missed our marks.", "A search with twice the effort, from another seed, found a lower form, by over 0.02 J/m², in 3 of 34 films with an ending or moved ions that keep their phase. The largest gain was 0.09 J/m², or 8% of their mean surface energy.", "The records give the forms so found, but a film with no such start may have missed as much.", "With hydrogen on the faces, the levels depend on which of several nearly tied arrangements is lowest. In 33 of our first 94 watered films with several forms, those within 0.1 eV of each other differed by over 0.5 eV in the vacuum's step, and by up to 1.9 eV, or 30% of an ionisation energy.", "In PBEsol, Quantum ESPRESSO's energies for each area differ from VASP's by 1.1% on average, in 82 of our bare films.", "On average over the 348 of our bare HfO2 films that had both, one-shot HSE06 differs from self-consistent HSE06 by 0.3% in the energy for each area, +0.05 eV (+0.6%) in the ionisation energy and +0.13 eV (+2.5%) in the gap.", "Another code, our DFT code, with its own PAW files, puts the polar, antipolar and tetragonal crystals' r²SCAN+rVV10 energies over the monoclinic's within 2.1 meV per cation of VASP's, and within 3.5%."], "doubts": ["Some of these results are doubtful; see the notes after them."], "thickness_at_the_crystal's_density_nm": 1.52, "r²SCAN+rVV10_phase": "Of the 50 bonds that its middle has as cut, it has broken 7, and it has made 3 new. As vectors they lie 0.72 Å from the crystal's. The coordination there is 6.7. So it has left its phase, as it was cut. Of the compound's crystals that we calculated, each turned and strained to fit, the nearest to its middle is monoclinic (P2₁/c), with the atoms a root-mean-square 0.06 Å off, and the next is non-polar orthorhombic (Pbcn), at 0.39 Å.", "energies": {"about": "The film's energy over that of its crystal and the gases, for the area of its two faces, so it's their mean. The cell takes up 8 H2O, as free molecules at 0 K.", "excess_energy_J_per_m2": {"r²SCAN+rVV10": -0.652, "r²SCAN": -0.735, "PBEsol": -0.767, "LDA": -1.035, "one-shot HSE06": -0.652}, "the_compound's_usual_phase": "monoclinic (P2₁/c)", "the_film's_energy_over_that_phase's_crystal_and_the_gases_meV_per_cation": {"r²SCAN+rVV10": -66.8, "r²SCAN": -74.3, "PBEsol": -92.8, "LDA": -179.7, "one-shot HSE06": -40.7}, "its_own_crystal's_part_of_that_meV_per_cation": {"r²SCAN+rVV10": 109.9, "r²SCAN": 125.0, "PBEsol": 115.1, "LDA": 101.0, "one-shot HSE06": 136.2}, "coverage": "9.21 × (H2O taken up) per nm²", "energy_of_the_change_from_the_bare_film_eV": {"for": "each (H2O taken up)", "r²SCAN+rVV10": -1.263, "r²SCAN": -1.117, "PBEsol": -1.109, "LDA": -1.472, "one-shot HSE06": -0.938, "methods_agree_on_the_sign": "yes"}}, "r²SCAN+rVV10_stress": {"about": "The film's stress beyond its crystal's, as the mean of its two faces. It's positive where a face would shrink, and x is along the cell's first axis.", "excess_stress_N_per_m": {"xx": 3.98, "yy": -3.2, "xy": -1.55}}, "r²SCAN+rVV10_polarisation": {"the_crystal's_bound_charge_by_formal_charges": "1.33 e on each face of the cell (49 μC/cm²), positive on the top"}, "levels_eV": {"the_top's_vacuum_over_the_bottom's": {"r²SCAN+rVV10": 0.9, "r²SCAN": 0.9, "PBEsol": 0.9, "LDA": 0.92}, "about_the_edges": "Against the vacuum beside each face. The film's own edges are its last filled and first empty levels, wherever in the film they lie.", "the_film's_own_edges": {"r²SCAN+rVV10": {"top": {"ionisation_energy": 6.3, "electron_affinity": 1.56}, "bottom": {"ionisation_energy": 5.39, "electron_affinity": 0.65}, "gap": 4.74}, "one-shot HSE06": {"top": {"ionisation_energy": 7.03, "electron_affinity": 1.54}, "bottom": {"ionisation_energy": 6.13, "electron_affinity": 0.64}, "gap": 5.49}}}, "r²SCAN+rVV10_structure": {"about": "Coordinations are Hoppe's effective ones, with their weighted bond lengths. An anion's charge is Bader's, with its hydrogens'. A face's anions are those down to 1.2 Å under its outer layer of cations.", "space_group_within_0.05_A": "P1", "its_cut_leaves_two_like_faces": false, "the_crystal": {"coordination": 6.7, "bond_A": 2.128, "bader_charge_e": 2.66, "anions": ["4 O on 3 cations at 2.09 Å, -1.32 e", "4 O on 4 cations at 2.19 Å, -1.35 e"]}, "layers_of_cations_from_the_top": {"coordination": [6.7, 6.7, 6.7, 6.7, 6.6], "bond_A": [2.13, 2.119, 2.12, 2.12, 2.128], "bader_charge_e": [2.66, 2.66, 2.66, 2.66, 2.66]}, "spacings_between_them_A": [3.144, 3.154, 3.15, 3.141], "their_changes_from_the_crystal's_percent": [3.2, 3.5, 3.4, 3.1], "each_face's_anions_and_any_foreign_ones_inside": {"top": ["5 O on 3 cations at 2.11 Å, -1.31 e", "2 O on 4 cations at 2.18 Å, -1.35 e", "1 OH on 1 cation at 2.12 Å, -0.70 e", "1 OH on 2 cations at 2.23 Å, -0.70 e", "1 OH2 on 0 cations, +0.00 e", "2 OH2 on 1 cation at 2.30 Å, +0.02 e"], "bottom": ["4 O on 3 cations at 2.11 Å, -1.32 e", "2 O on 4 cations at 2.18 Å, -1.35 e", "1 OH on 1 cation at 2.14 Å, -0.69 e", "1 OH on 2 cations at 2.16 Å, -0.68 e", "1 OH2 on 0 cations, -0.01 e", "2 OH2 on 1 cation at 2.35 Å, +0.00 e"]}, "cell_A": [[6.811, 0.0, 0.0], [3.406, 6.378, 0.0], [0.0, 0.0, 33.8]], "fractional_positions": {"O": "0.2816 0.1832 0.7931; 0.8683 0.3089 0.7765; 0.7403 0.7664 0.7711; 0.3317 0.7991 0.7608; 0.4929 0.3519 0.7407; 0.0212 0.4577 0.7223; 0.9438 0.9795 0.7198; 0.4960 0.0063 0.7058; 0.6141 0.6191 0.7016; 0.1880 0.6456 0.6800; 0.1042 0.1671 0.6747; 0.6252 0.2715 0.6658; 0.8232 0.7329 0.6446; 0.3524 0.8297 0.6335; 0.2701 0.3484 0.6281; 0.9462 0.9970 0.6103; 0.8372 0.3781 0.6055; 0.5115 0.0249 0.5875; 0.4309 0.5442 0.5828; 0.9533 0.6544 0.5718; 0.1611 0.0871 0.5506; 0.6848 0.1989 0.5401; 0.6016 0.7200 0.5353; 0.2758 0.3683 0.5193; 0.1702 0.7464 0.5103; 0.8430 0.3946 0.4945; 0.7616 0.9142 0.4892; 0.2824 0.0323 0.4783; 0.4950 0.4509 0.4579; 0.0166 0.5659 0.4469; 0.9329 0.0890 0.4416; 0.6065 0.7368 0.4269; 0.5033 0.1142 0.4165; 0.1749 0.7629 0.4019; 0.0927 0.2836 0.3956; 0.6154 0.4003 0.3846; 0.8288 0.8119 0.3645; 0.3492 0.9348 0.3549; 0.2592 0.4609 0.3492; 0.9424 0.1051 0.3327; 0.8425 0.4789 0.3185; 0.5069 0.1285 0.3113; 0.4258 0.6495 0.3065; 0.9445 0.7798 0.2904; 0.1697 0.1693 0.2689; 0.6880 0.3113 0.2572; 0.5350 0.8268 0.2527; 0.2619 0.4386 0.2343", "H": "0.8123 0.2305 0.7915; 0.0299 0.2636 0.7840; 0.3377 0.0396 0.7838; 0.8370 0.6232 0.7791; 0.3590 0.2406 0.7768; 0.1904 0.8415 0.7735; 0.5914 0.7736 0.7714; 0.4310 0.4942 0.7512; 0.0202 0.6815 0.2693; 0.0377 0.1617 0.2607; 0.4579 0.7452 0.2592; 0.4051 0.9722 0.2535; 0.7111 0.4307 0.2516; 0.2207 0.3316 0.2455; 0.5419 0.3446 0.2452; 0.2195 0.4543 0.2069", "Hf": "0.8108 0.3081 0.7106; 0.8289 0.7661 0.7040; 0.2902 0.8595 0.6991; 0.3147 0.3133 0.6905; 0.1329 0.6857 0.6178; 0.1573 0.1358 0.6095; 0.6263 0.2363 0.6062; 0.6498 0.6900 0.5985; 0.4650 0.0552 0.5245; 0.4889 0.5068 0.5169; 0.9570 0.6065 0.5127; 0.9802 0.0594 0.5047; 0.7963 0.4233 0.4312; 0.8203 0.8743 0.4235; 0.2887 0.9761 0.4195; 0.3122 0.4272 0.4117; 0.1347 0.7920 0.3392; 0.1606 0.2416 0.3305; 0.6182 0.3410 0.3262; 0.6440 0.7985 0.3184"}}, "notes_on_the_results": {"doubts": ["This film has left the phase that it was cut from, so its values are those of what it became, and its energy for each area isn't that phase's surface energy. ", "Some of its molecules are on no cation, and can turn at little cost, so its levels and the vacuum's step are those of just one of many nearly tied arrangements.", "The bare film leaves this phase, so the energy of the change from it includes that, and is only rough. "]}, "run_times": ["a crystal's r²SCAN+rVV10 relaxation in VASP, with steps from PET-MAD, 6 runs (12 atoms): 264 to 519 s each on 8 vCPUs (AMD EPYC).", "a search of the faces with the learned potential PET-MAD, 5 runs (60 to 84 atoms): 434 to 2,453 s each on 16 vCPUs (AMD EPYC, Intel Xeon).", "a film's r²SCAN+rVV10 relaxation in VASP, with steps from PET-MAD, 23 runs (60 to 84 atoms): 584 to 5,672 s each on 16 vCPUs (AMD EPYC, Intel Xeon).", "relaxations with the learned potential PET-MAD, 2 runs (60 to 84 atoms): 72 to 146 s each on 8 vCPUs (AMD EPYC).", "a film's single points in VASP, in r²SCAN+rVV10, r²SCAN, PBEsol and the LDA, with Bader's charges by critic2, 2 runs (60 to 84 atoms): 1,109 to 1,569 s each on 16 vCPUs (AMD EPYC).", "a film's one-shot HSE06 single point in VASP, after one in r²SCAN+rVV10 (84 atoms): 840 s on 32 vCPUs (Intel Xeon).", "a crystal's single points in VASP, in r²SCAN+rVV10, r²SCAN, PBEsol and the LDA, with Bader's charges by critic2, 2 runs (12 atoms): 158 to 302 s each on 8 vCPUs (AMD EPYC, Intel Xeon).", "a crystal's one-shot HSE06 single point in VASP, after one in r²SCAN+rVV10, 3 runs (12 atoms): 135 to 183 s each on 8 vCPUs (AMD EPYC).", "a crystal's r²SCAN+rVV10 relaxation in VASP, with steps from PET-MAD, 3 runs (12 to 24 atoms): 415 to 482 s each on 16 vCPUs (AMD EPYC).", "a crystal's single points in VASP, in r²SCAN+rVV10, r²SCAN, PBEsol and the LDA, with Bader's charges by critic2 (12 atoms): 176 s on 16 vCPUs (AMD EPYC).", "a film's one-shot HSE06 single point in VASP, after one in r²SCAN+rVV10 (60 atoms): 1,177 s on 16 vCPUs (Intel Xeon).", "a molecule's r²SCAN+rVV10 relaxation in VASP, and its single points in the other functionals (3 atoms): 457 s on 16 vCPUs (AMD EPYC)."]}